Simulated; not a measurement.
{"formula": "MgGa2Te2Se2", "space_group": "C2", "property": "infrared spectrum", "method": {"name": "r²SCAN+rVV10, from the harmonic vibrations at Γ and the Born charges, with the response to a field in r²SCAN", "program": "dft", "known_error": "In our tests of r²SCAN on 200 measured infrared and Raman lines of 41 crystals, half of the frequencies were within 1.6% and nine in ten within 7%, soft ones worst, but no intensity was compared with a measurement."}, "notes": ["By symmetry, the optical modes are 8A + 10B, seen in both Raman and infrared spectra.", "Only a few kinds of bond are examined in naming a mode's motion, so it may also stretch others.", "The lines are at their harmonic, transverse frequencies. Stability away from Γ wasn't calculated. Intensities are areas, averaged over directions and for a mole of the formula as it's written. A relative one has the largest as 100. Brackets give the direction of the field that is absorbed. Only the main shares of the kinetic energy are given.", "The values leave out spin–orbit coupling.", "The remaining notes are on the crystal's structure and ground state.", "The gap in r²SCAN+rVV10 is typically 20 to 30% too narrow, by our tests.", "With spin–orbit coupling a gap in r²SCAN+rVV10 is usually too narrow, so it needn't be nearer the real one than the gap without."], "caution": "Some of these results are doubtful; see the notes after them.", "structure": {"cell": {"a": 8.324, "b": 11.135, "c": 5.902, "beta": 133.15}, "sites": [["Mg", "2a", 0, 0, 0], ["Ga", "2a", 0, 0.5105, 0], ["Ga", "2b", 0, 0.2707, 0.5], ["Te", "4c", 0.2234, 0.6514, 0.4845], ["Se", "4c", 0.2292, 0.379, 0.991]], "relaxed_in": "r²SCAN+rVV10", "starting_structure": "a calculated one, made by putting other elements into a structure from the Materials Project or the Crystallography Open Database and relaxing it with the learned potential PET-OMat"}, "values": {"infrared_active_lines": 18, "strongest_line_cm-1": 236, "its_intensity_km_per_mol": 321, "total_intensity_km_per_mol": 1545, "highest_polar_longitudinal_frequency_cm-1": 299, "lines": [{"frequency_cm-1": 62, "symmetry": "B (⊥ b)", "relative_intensity": 0, "raman_active": true, "kinetic_energy": "Te 59%, Se 21%"}, {"frequency_cm-1": 74, "symmetry": "B (⊥ b)", "relative_intensity": 3, "raman_active": true, "kinetic_energy": "Se 48%, Te 29%, Ga 18%"}, {"frequency_cm-1": 86, "symmetry": "B (⊥ b)", "relative_intensity": 1, "raman_active": true, "kinetic_energy": "Te 53%, Ga 32%"}, {"frequency_cm-1": 87, "symmetry": "A (∥ b)", "relative_intensity": 2, "raman_active": true, "kinetic_energy": "Te 58%, Ga 21%"}, {"frequency_cm-1": 98, "symmetry": "B (⊥ b)", "relative_intensity": 2, "raman_active": true, "kinetic_energy": "Se 60%, Ga 34%"}, {"frequency_cm-1": 102, "symmetry": "A (∥ b)", "relative_intensity": 3, "raman_active": true, "kinetic_energy": "Te 71%, Ga 22%"}, {"frequency_cm-1": 121, "symmetry": "A (∥ b)", "relative_intensity": 5, "raman_active": true, "kinetic_energy": "Se 81%"}, {"frequency_cm-1": 154, "symmetry": "A (∥ b)", "relative_intensity": 0, "raman_active": true, "kinetic_energy": "Se 53%, Te 37%"}, {"frequency_cm-1": 167, "symmetry": "A (∥ b)", "relative_intensity": 3, "raman_active": true, "kinetic_energy": "Te 61%, Se 29%"}, {"frequency_cm-1": 205, "symmetry": "A (∥ b)", "relative_intensity": 53, "raman_active": true, "kinetic_energy": "Ga 47%, Se 46%", "motion": "stretches Ga–Se"}, {"frequency_cm-1": 205, "symmetry": "B (⊥ b)", "relative_intensity": 48, "raman_active": true, "kinetic_energy": "Ga 66%, Te 33%"}, {"frequency_cm-1": 222, "symmetry": "B (⊥ b)", "relative_intensity": 0, "raman_active": true, "kinetic_energy": "Ga 55%, Se 21%, Te 18%"}, {"frequency_cm-1": 226, "symmetry": "B (⊥ b)", "relative_intensity": 65, "raman_active": true, "kinetic_energy": "Ga 66%, Se 24%", "motion": "stretches Ga–Se"}, {"frequency_cm-1": 233, "symmetry": "A (∥ b)", "relative_intensity": 27, "raman_active": true, "kinetic_energy": "Ga 54%, Se 38%", "motion": "stretches Ga–Se"}, {"frequency_cm-1": 236, "symmetry": "B (⊥ b)", "relative_intensity": 100, "raman_active": true, "kinetic_energy": "Mg 67%, Ga 16%"}, {"frequency_cm-1": 238, "symmetry": "B (⊥ b)", "relative_intensity": 15, "raman_active": true, "kinetic_energy": "Ga 53%, Se 33%", "motion": "stretches Ga–Se"}, {"frequency_cm-1": 265, "symmetry": "A (∥ b)", "relative_intensity": 62, "raman_active": true, "kinetic_energy": "Mg 77%", "motion": "stretches Mg–Se"}, {"frequency_cm-1": 274, "symmetry": "B (⊥ b)", "relative_intensity": 92, "raman_active": true, "kinetic_energy": "Mg 83%", "motion": "stretches Mg–Se"}]}, "ground_state": {"method": "r²SCAN+rVV10", "program": "dft", "energy_above_hull_meV_per_atom": 36, "magnetic_order": "none"}, "notes_on_the_results": {"notes": ["The second strongest line, at 274 cm⁻¹, is 92% as strong as the strongest, so a small error could make them change places.", "The Born charges, as means over directions and each element's atoms, are 2.06 for Mg, 2.55 for Ga, −1.55 for Te and −2.04 for Se. A line's dipole needn't follow from the mean Born charges, since their principal values run from −2.06 to −0.76 for Te and from −2.65 to −1.32 for Se."]}, "run_times": {"this_property": ["r²SCAN+rVV10 finite-difference Γ-point phonons with their ground state (7 atoms, 75 k-points): 2.6 min on 4 vCPUs (Intel Xeon 6975P-C).", "r²SCAN DFPT permittivity and Born charges with their ground state (7 atoms, 75 k-points, further k-points of its own for the field's response): 2.7 min on 4 vCPUs (Intel Xeon 6975P-C).", "Together these used 21 vCPU-minutes."]}}